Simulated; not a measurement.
{"material": "amorphous Al₂Ti₂O₇ on monolayer WS₂", "family": "amorphous insulators on monolayer channels", "design": {"channel": "WS2", "host": "Ti", "guest": "Al", "share": 0.5, "nitrogen": 0}, "what": "one periodic stack of amorphous Al₂Ti₂O₇ and monolayer WS₂, with two interfaces", "formula": "Al22Ti22W12H8O81S24", "method": "A stack is periodic, with one perfect trigonal prismatic sheet of 12 formula units between the two faces of a film of the insulator. The film was melted and quenched alone by the learned potential PET-MAD, with every mass set to 25 u, and four hydrogens on each face, which extra anions balance (two H₂O in an oxide). Restraints kept it within 21 Å, the anions apart, and each hydrogen on an anion near its face. That potential, with D3's dispersion, laid the sheet on the film and set the stack's height. Then r²SCAN+rVV10 relaxed its atoms for up to about eight steps at Γ, and r²SCAN at one other k-point lined up the sheet and the film's middle by the potentials at their atoms. The insulator's edges are medians over 6 cells of the glass alone, which PET-MAD quenched and r²SCAN relaxed. They are from PBE0 with 1/ε∞ of exact exchange, in one snapshot of PET-MAD's zero-point and 300 K vibrations. The sheet is cut from the 2H crystal, as r²SCAN+rVV10 relaxes that. Its edges are the free sheet's in HSE06, each moved as spin–orbit coupling moves r²SCAN's. The code is our DFT code, but for the crystal, the spin–orbit shifts and the glass's ε∞, which are VASP's.", "check_against_measurements": {"summary": "This method failed its check, against 20 barriers for holes by photoemission on MoS₂ and WS₂ of one or more layers. A change of insulator was 1.31 eV off (root mean square), where 0.5 was allowed and predicting no change gives 1.28. The values were 1.0 eV off, and the worst, one each of TiO₂ and ZnO, 2.5 eV. Three changes of channel on silica were 0.95 eV off, against 0.57. Six conduction edges by internal photoemission were from 0.4 eV too low to 1.4 eV too high. These figures are from before hydrogen was tethered to the anions in the melt. The channel's gap, which the barrier for electrons subtracts, is unchecked, as are the density, the permittivity and the bonds.", "properties": {}}, "caveats": ["The barriers rest on the dipoles of the film's faces, which the potential and the assumed amount of hydrogen set, and the standard errors leave that out. The potential feels no long-range field, and nothing keeps a film unpolarised. So a stack's barriers are for the film's middle, between faces whose own can differ by 2 eV. An insulator that is grown on a sheet may meet it quite differently, and its screening of the sheet's gap isn't included.", "A stack has a gap if r²SCAN gives it over 0.3 eV at its one k-point. The others are averaged in, and the mean is unsound if they are the majority.", "By our own rule, a cell is partly crystallised if its cations' strongest Bragg peak is over half a perfect crystal's. Glassy ones have 0.15 to 0.4 of it, and some lie between.", "The hybrid's gaps of these glasses can miss those of real films by about 2 eV either way. Silica's is 9.9 eV against a measured 8.9 (Afanas'ev and Stesmans, 2000).", "The quick quench leaves defects in some films, such as molecules of water, or silicon with under four anions."], "against_photoemission": "This very pair wasn't compared. In the check's Al₂O₃ on monolayer WS₂, the barrier for holes is 0.32 eV above one group's measured value. This design may miss by another amount.", "this_stack": {"electron_barrier_ev": 0.256, "hole_barrier_ev": 3.219, "r2scan_gap_at_one_k_point_ev": 1.268}, "mean_of_all_stacks": {"electron_barrier_ev": 0.71, "hole_barrier_ev": 2.771, "percent_with_a_gap": 100.0}, "partly_crystallised": false, "strongest_bragg_peak_of_the_cations": 0.253, "closest_pair_across_without_hydrogen": {"atoms": "S–O", "angstrom": 2.94}, "hydrogens_on_no_anion": 0, "oxygens_with_two_or_more_hydrogens": 0, "quench_ps": 14.1, "structure_from_learned_potential": {"lattice_angstrom": [[10.97, 0.0, 0.0], [-5.485, 9.5, 0.0], [0.0, 0.0, 24.357]], "sites_fractional": [["W", 0.1669, 0.6563, 0.064], ["S", 0.8337, 0.322, 0.0015], ["S", 0.8339, 0.3219, 0.1287], ["W", 0.3332, 0.9889, 0.0635], ["S", 0.9983, 0.654, 0.9999], ["S", 0.0005, 0.6568, 0.1283], ["W", 0.1672, 0.1557, 0.0641], ["S", 0.8315, 0.821, 1.0], ["S", 0.8347, 0.8236, 0.1284], ["W", 0.3338, 0.4899, 0.0654], ["S", 0.001, 0.1562, 0.0003], ["S", 0.0003, 0.1557, 0.1282], ["W", 0.5001, 0.8232, 0.064], ["S", 0.1679, 0.4889, 0.0006], ["S", 0.1666, 0.4902, 0.1288], ["W", 0.5, 0.3221, 0.0658], ["S", 0.1668, 0.9899, 0.9992], ["S", 0.1669, 0.9892, 0.1278], ["W", 0.6667, 0.6566, 0.0653], ["S", 0.336, 0.3246, 0.0014], ["S", 0.3318, 0.3215, 0.1289], ["W", 0.8338, 0.9888, 0.064], ["S", 0.4998, 0.6558, 0.0013], ["S", 0.5004, 0.6582, 0.1289], ["W", 0.6664, 0.1553, 0.0647], ["S", 0.3339, 0.8224, 0.9994], ["S", 0.3338, 0.8233, 0.1279], ["W", 0.8335, 0.4889, 0.0652], ["S", 0.5016, 0.1581, 0.0003], ["S", 0.4986, 0.1536, 0.1285], ["W", 0.9999, 0.8225, 0.0637], ["S", 0.6663, 0.4891, 0.0027], ["S", 0.667, 0.4896, 0.1296], ["W", 0.001, 0.3227, 0.0645], ["S", 0.6676, 0.9903, 0.0], ["S", 0.6672, 0.9886, 0.1279], ["Al", 0.3047, 0.9077, 0.6124], ["O", 0.7041, 0.5557, 0.6295], ["O", 0.6267, 0.2731, 0.7283], ["O", 0.3271, 0.2027, 0.756], ["O", 0.6991, 0.9402, 0.7685], ["Al", 0.3947, 0.445, 0.2956], ["O", 0.094, 0.8411, 0.7629], ["O", 0.5973, 0.7195, 0.532], ["O", 0.8928, 0.6444, 0.5483], ["O", 0.0021, 0.1918, 0.6225], ["Ti", 0.7614, 0.0771, 0.4041], ["Al", 0.4318, 0.651, 0.362], ["O", 0.1325, 0.611, 0.7561], ["Al", 0.9527, 0.6423, 0.4792], ["O", 0.876, 0.0304, 0.865], ["Al", 0.1178, 0.8519, 0.6921], ["O", 0.5482, 0.521, 0.7289], ["O", 0.724, 0.4544, 0.3404], ["Al", 0.6726, 0.5615, 0.3747], ["Ti", 0.4828, 0.3129, 0.4618], ["Ti", 0.0577, 0.1368, 0.5639], ["O", 0.3289, 0.0372, 0.8439], ["Ti", 0.3023, 0.7153, 0.4591], ["O", 0.6556, 0.0443, 0.6725], ["O", 0.4666, 0.4821, 0.2316], ["Al", 0.4447, 0.8966, 0.3521], ["O", 0.8424, 0.4886, 0.4412], ["O", 0.3372, 0.263, 0.4112], ["Ti", 0.632, 0.1356, 0.2802], ["O", 0.7449, 0.1973, 0.3422], ["O", 0.1792, 0.4474, 0.7027], ["Ti", 0.8236, 0.3849, 0.3739], ["O", 0.7064, 0.1493, 0.8468], ["O", 0.8771, 0.6226, 0.7216], ["O", 0.3142, 0.7351, 0.3801], ["O", 0.7094, 0.9869, 0.5691], ["O", 0.4429, 0.8657, 0.4983], ["O", 0.6385, 0.3794, 0.5284], ["Al", 0.5124, 0.5863, 0.4803], ["Ti", 0.5269, 0.535, 0.6565], ["O", 0.719, 0.2771, 0.62], ["O", 0.5818, 0.5791, 0.8977], ["Ti", 0.0451, 0.1971, 0.8546], ["O", 0.6857, 0.7634, 0.6772], ["O", 0.2938, 0.2522, 0.3004], ["Ti", 0.7616, 0.4465, 0.5808], ["Al", 0.0468, 0.3502, 0.6531], ["Ti", 0.4853, 0.0416, 0.4706], ["O", 0.2841, 0.9152, 0.4427], ["O", 0.1866, 0.4734, 0.4397], ["Al", 0.7547, 0.8922, 0.5253], ["Ti", 0.3251, 0.1945, 0.8301], ["Ti", 0.5065, 0.3344, 0.7385], ["O", 0.5717, 0.824, 0.8779], ["O", 0.4432, 0.087, 0.5981], ["O", 0.5344, 0.8105, 0.3245], ["O", 0.5253, 0.5545, 0.3429], ["O", 0.9714, 0.816, 0.6485], ["Al", 0.8039, 0.698, 0.6775], ["O", 0.5664, 0.9953, 0.4077], ["Al", 0.9839, 0.8151, 0.5761], ["Ti", 0.0966, 0.4812, 0.532], ["O", 0.4544, 0.023, 0.3074], ["O", 0.3792, 0.4096, 0.4977], ["Al", 0.621, 0.875, 0.7051], ["O", 0.9135, 0.3251, 0.7019], ["Al", 0.706, 0.8993, 0.2942], ["Ti", 0.8384, 0.323, 0.8665], ["O", 0.5202, 0.3528, 0.8215], ["O", 0.9208, 0.9294, 0.5555], ["Ti", 0.9599, 0.6349, 0.7852], ["O", 0.4208, 0.6014, 0.6264], ["Ti", 0.26, 0.6482, 0.6983], ["O", 0.196, 0.7574, 0.6593], ["O", 0.1137, 0.6434, 0.4868], ["O", 0.1683, 0.8888, 0.5572], ["Al", 0.1317, 0.4284, 0.3698], ["O", 0.6516, 0.2811, 0.2376], ["O", 0.5965, 0.2517, 0.4331], ["Ti", 0.9172, 0.902, 0.4046], ["Al", 0.0381, 0.4153, 0.7577], ["O", 0.2543, 0.2997, 0.8764], ["O", 0.6935, 0.0257, 0.2537], ["O", 0.8213, 0.9902, 0.3527], ["O", 0.2831, 0.5012, 0.3267], ["O", 0.088, 0.3016, 0.5219], ["Al", 0.198, 0.1718, 0.3635], ["Al", 0.3492, 0.1653, 0.6274], ["O", 0.3026, 0.6115, 0.5277], ["O", 0.1198, 0.0685, 0.8351], ["O", 0.9976, 0.4559, 0.3486], ["O", 0.4415, 0.862, 0.6028], ["O", 0.048, 0.2796, 0.793], ["O", 0.4573, 0.6671, 0.4337], ["O", 0.2205, 0.166, 0.5854], ["Ti", 0.1885, 0.9753, 0.4856], ["Al", 0.7309, 0.2285, 0.6894], ["Ti", 0.6643, 0.4943, 0.8627], ["Ti", 0.7061, 0.9805, 0.8385], ["O", 0.6375, 0.1393, 0.5168], ["Al", 0.7529, 0.3152, 0.4836], ["Al", 0.4481, 0.7196, 0.5705], ["O", 0.805, 0.6198, 0.8222], ["O", 0.803, 0.9568, 0.4561], ["O", 0.8909, 0.4089, 0.5345], ["O", 0.997, 0.8215, 0.4613], ["Ti", 0.2043, 0.3132, 0.4612], ["O", 0.6052, 0.5179, 0.4432], ["O", 0.0697, 0.7565, 0.8582], ["O", 0.0836, 0.9938, 0.368], ["O", 0.9186, 0.4417, 0.805], ["O", 0.0968, 0.486, 0.6043], ["O", 0.4348, 0.7635, 0.7176], ["O", 0.1075, 0.2577, 0.3842], ["O", 0.7505, 0.4108, 0.8989], ["O", 0.4468, 0.332, 0.6577], ["O", 0.3809, 0.1332, 0.4968], ["O", 0.1247, 0.1096, 0.4801], ["O", 0.9812, 0.3056, 0.8951], ["Ti", 0.6104, 0.0623, 0.5947], ["O", 0.2526, 0.0054, 0.6639], ["O", 0.7362, 0.7835, 0.257], ["Al", 0.1495, 0.9247, 0.8276], ["O", 0.841, 0.2494, 0.4368], ["O", 0.8096, 0.7374, 0.3764], ["H", 0.6633, 0.3663, 0.2543], ["H", 0.8077, 0.7628, 0.2679], ["H", 0.5523, 0.5728, 0.2302], ["H", 0.3293, 0.2032, 0.2787], ["H", 0.0366, 0.7299, 0.8953], ["H", 0.4729, 0.7844, 0.8705], ["H", 0.3112, 0.3975, 0.8863], ["H", 0.5862, 0.6695, 0.8903]]}, "structure_after_r2scan": {"lattice_angstrom": [[10.97, 0.0, 0.0], [-5.485, 9.5, 0.0], [0.0, 0.0, 24.357]], "sites_fractional": [["W", 0.1652, 0.6433, 0.066], ["S", 0.8315, 0.3094, 0.0026], ["S", 0.8326, 0.3095, 0.1308], ["W", 0.3313, 0.9764, 0.0655], ["S", 0.9975, 0.642, 0.0014], ["S", 0.9989, 0.6441, 0.1304], ["W", 0.1651, 0.143, 0.0659], ["S", 0.8302, 0.8088, 0.0013], ["S", 0.8334, 0.8113, 0.1303], ["W", 0.3319, 0.477, 0.0673], ["S", 0.9993, 0.1436, 0.0014], ["S", 0.9983, 0.1427, 0.1305], ["W", 0.4984, 0.8109, 0.0659], ["S", 0.1664, 0.4766, 0.002], ["S", 0.1645, 0.4769, 0.131], ["W", 0.4983, 0.3097, 0.0677], ["S", 0.1649, 0.9768, 0.0009], ["S", 0.1647, 0.976, 0.1301], ["W", 0.6646, 0.6438, 0.0669], ["S", 0.3338, 0.3113, 0.0029], ["S", 0.3297, 0.3081, 0.1313], ["W", 0.832, 0.9768, 0.0656], ["S", 0.4974, 0.6434, 0.0028], ["S", 0.4984, 0.6459, 0.131], ["W", 0.665, 0.1431, 0.0665], ["S", 0.3316, 0.8098, 0.0011], ["S", 0.3315, 0.8104, 0.1303], ["W", 0.8315, 0.4763, 0.0667], ["S", 0.499, 0.1448, 0.0019], ["S", 0.4966, 0.1405, 0.1307], ["W", 0.9982, 0.8099, 0.0655], ["S", 0.6638, 0.4766, 0.0037], ["S", 0.6659, 0.4775, 0.1316], ["W", 0.9989, 0.3099, 0.0661], ["S", 0.6653, 0.9778, 0.0014], ["S", 0.6655, 0.9761, 0.1301], ["Al", 0.3069, 0.9104, 0.6093], ["O", 0.7048, 0.5581, 0.6294], ["O", 0.6273, 0.273, 0.7283], ["O", 0.3274, 0.2056, 0.7557], ["O", 0.7045, 0.9451, 0.7672], ["Al", 0.3953, 0.4476, 0.296], ["O", 0.0941, 0.8421, 0.7609], ["O", 0.5973, 0.7247, 0.5332], ["O", 0.8964, 0.6476, 0.5484], ["O", 0.0016, 0.1961, 0.6213], ["Ti", 0.7601, 0.0823, 0.4042], ["Al", 0.4316, 0.6543, 0.3622], ["O", 0.1333, 0.6131, 0.7532], ["Al", 0.9546, 0.6471, 0.4789], ["O", 0.8783, 0.0313, 0.8643], ["Al", 0.1213, 0.8534, 0.6904], ["O", 0.5512, 0.5224, 0.7297], ["O", 0.7235, 0.4568, 0.3418], ["Al", 0.6723, 0.5654, 0.3746], ["Ti", 0.4808, 0.3198, 0.4636], ["Ti", 0.0578, 0.1412, 0.5632], ["O", 0.3286, 0.0355, 0.8421], ["Ti", 0.3007, 0.7047, 0.4592], ["O", 0.6557, 0.0458, 0.6715], ["O", 0.4757, 0.4757, 0.2338], ["Al", 0.4441, 0.9015, 0.3531], ["O", 0.8433, 0.4914, 0.4424], ["O", 0.3349, 0.2697, 0.4122], ["Ti", 0.6331, 0.141, 0.2801], ["O", 0.745, 0.2008, 0.3433], ["O", 0.1811, 0.4469, 0.7028], ["Ti", 0.8237, 0.3885, 0.3743], ["O", 0.7098, 0.1531, 0.8446], ["O", 0.8774, 0.623, 0.7195], ["O", 0.3135, 0.7404, 0.382], ["O", 0.7177, 0.9973, 0.5679], ["O", 0.414, 0.871, 0.4927], ["O", 0.6413, 0.3851, 0.5291], ["Al", 0.5158, 0.5918, 0.4807], ["Ti", 0.5267, 0.5325, 0.6579], ["O", 0.7207, 0.2798, 0.6197], ["O", 0.5866, 0.5818, 0.8975], ["Ti", 0.0461, 0.199, 0.8547], ["O", 0.6871, 0.7662, 0.6764], ["O", 0.2916, 0.2556, 0.3012], ["Ti", 0.7637, 0.4504, 0.5816], ["Al", 0.0472, 0.3522, 0.6539], ["Ti", 0.48, 0.054, 0.4682], ["O", 0.2893, 0.9638, 0.4313], ["O", 0.1919, 0.4788, 0.4371], ["Al", 0.7573, 0.8965, 0.5257], ["Ti", 0.3246, 0.1933, 0.8302], ["Ti", 0.5085, 0.3353, 0.7406], ["O", 0.5743, 0.8271, 0.8763], ["O", 0.4463, 0.0906, 0.5984], ["O", 0.5332, 0.8141, 0.3257], ["O", 0.5227, 0.5564, 0.3444], ["O", 0.9744, 0.8179, 0.647], ["Al", 0.807, 0.7032, 0.6764], ["O", 0.567, 0.9993, 0.4083], ["Al", 0.9904, 0.8206, 0.5747], ["Ti", 0.0936, 0.4839, 0.535], ["O", 0.4579, 0.0292, 0.3082], ["O", 0.3808, 0.4161, 0.4983], ["Al", 0.6236, 0.878, 0.7046], ["O", 0.9139, 0.3261, 0.7021], ["Al", 0.7037, 0.902, 0.2947], ["Ti", 0.8424, 0.3253, 0.8659], ["O", 0.5211, 0.3514, 0.8219], ["O", 0.924, 0.9331, 0.555], ["Ti", 0.9604, 0.6354, 0.7835], ["O", 0.4166, 0.5978, 0.629], ["Ti", 0.2621, 0.6489, 0.6963], ["O", 0.2014, 0.7615, 0.6571], ["O", 0.1134, 0.6426, 0.4867], ["O", 0.1726, 0.8936, 0.5549], ["Al", 0.1313, 0.4306, 0.3677], ["O", 0.6575, 0.2856, 0.2362], ["O", 0.5946, 0.257, 0.4337], ["Ti", 0.913, 0.9074, 0.4041], ["Al", 0.0412, 0.4176, 0.7575], ["O", 0.2554, 0.3, 0.876], ["O", 0.697, 0.0322, 0.255], ["O", 0.8193, 0.9931, 0.3532], ["O", 0.2838, 0.507, 0.3255], ["O", 0.0924, 0.3113, 0.5221], ["Al", 0.1971, 0.1742, 0.3636], ["Al", 0.3498, 0.1674, 0.6269], ["O", 0.3049, 0.6114, 0.5288], ["O", 0.1204, 0.0675, 0.8344], ["O", 0.9976, 0.4606, 0.3488], ["O", 0.4453, 0.8647, 0.5981], ["O", 0.0487, 0.2808, 0.7928], ["O", 0.4607, 0.672, 0.4341], ["O", 0.2206, 0.17, 0.5848], ["Ti", 0.1866, 0.9864, 0.4819], ["Al", 0.7315, 0.2293, 0.6892], ["Ti", 0.6675, 0.4958, 0.8625], ["Ti", 0.7091, 0.9842, 0.8377], ["O", 0.633, 0.141, 0.5161], ["Al", 0.752, 0.3183, 0.4842], ["Al", 0.4467, 0.7135, 0.5737], ["O", 0.8028, 0.618, 0.8194], ["O", 0.8026, 0.9596, 0.4566], ["O", 0.8909, 0.4086, 0.5357], ["O", 0.9994, 0.8263, 0.462], ["Ti", 0.2057, 0.3206, 0.4603], ["O", 0.6077, 0.5235, 0.4439], ["O", 0.0675, 0.754, 0.8553], ["O", 0.0789, 0.9976, 0.3678], ["O", 0.9232, 0.4452, 0.8043], ["O", 0.0975, 0.4936, 0.6071], ["O", 0.4364, 0.7673, 0.7154], ["O", 0.1061, 0.2608, 0.384], ["O", 0.7561, 0.4143, 0.8981], ["O", 0.4482, 0.3339, 0.6575], ["O", 0.3832, 0.1469, 0.5005], ["O", 0.1198, 0.1169, 0.479], ["O", 0.9846, 0.3079, 0.8948], ["Ti", 0.6126, 0.0667, 0.5935], ["O", 0.2533, 0.0077, 0.6623], ["O", 0.7269, 0.7768, 0.2616], ["Al", 0.149, 0.9237, 0.8261], ["O", 0.841, 0.2541, 0.4377], ["O", 0.8079, 0.7399, 0.3788], ["H", 0.6394, 0.3608, 0.2455], ["H", 0.8118, 0.7957, 0.2432], ["H", 0.5594, 0.5678, 0.2318], ["H", 0.3142, 0.2054, 0.2742], ["H", 0.0337, 0.7245, 0.8922], ["H", 0.4785, 0.8053, 0.8817], ["H", 0.3139, 0.398, 0.8857], ["H", 0.5865, 0.6702, 0.8903]]}, "definitions": "The barrier for holes is the channel's valence edge less the insulator's, and that for electrons is the insulator's conduction edge less the channel's. By our own rule, the glass's valence edge passes over one filled level for every 20 anions, which in oxides usually puts it 0.2 to 0.7 eV under the highest, and with nitrogen can put it further. Its conduction edge passes over up to as many empty levels that are spread over fewer than ten atoms.", "run_times": ["r²SCAN and HSE06 on the channel in our DFT code, 2 runs (3 to 12 atoms): 22 to 28 s each on 16 vCPUs (AMD EPYC, Intel Xeon).", "melt, quench and vibrations of the glass with PET-MAD, 6 runs (110 atoms): 818 to 1,363 s each on 4 vCPUs (Intel Xeon).", "r²SCAN relaxation of the glass in our DFT code, 6 runs (110 atoms): 114 to 442 s each on 16 vCPUs (AMD EPYC, Intel Xeon).", "levels of the glass in our DFT code, once with HSE06 and twice with dielectric-dependent PBE0, 6 runs (110 atoms): 258 to 387 s each on 16 vCPUs (AMD EPYC, Intel Xeon).", "melt and quench of the film with PET-MAD, 16 runs (133 atoms): 1,042 to 1,941 s each on 4 vCPUs (Intel Xeon).", "relaxation of the sheet on the film with PET-MAD and D3, 16 runs (169 atoms): 486 to 918 s each on 4 vCPUs (AMD EPYC).", "r²SCAN+rVV10 relaxation of the stack in our DFT code, 16 runs (169 atoms): 56 to 456 s each on 16 vCPUs (AMD EPYC, Intel Xeon)."]}